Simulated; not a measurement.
{"formula": "Mn2Ni3Ga", "space_group": "P-3m1", "property": "magnetic ground state among collinear orders", "method": {"name": "r²SCAN", "program": "dft", "known_error": "On metals of V to Ni other than oxides and halides in our tests, it told rightly whether a magnet has a net moment or is an antiferromagnet in 82 of 96, made strong magnets' net moments 14% too large on average, and gave moments to 13 of 22 that have no magnetic order. Its competing phases and elements may have used any of our builds. Put on one zero, their energies agreed within 0.13 meV per atom in nine of ten, but about one magnetic run in fifty ended in another state."}, "notes": ["The moments are spins alone, and a site's is that within a sphere whose radius is about 0.4 of its atom's shortest bond.", "A label such as Ni1 counts that element's sites, in the structure's order.", "Moments that are too large can reverse the polarisation's sign, as they do in iron.", "In our tests r²SCAN made most magnetic metals' net moments too large, a few by over half. A weak moment can be several times too large, and even a large one may not be real.", "r²SCAN's large moments on Mn made several metals' volumes over 5% too large in our tests."], "caution": "Some of these results are doubtful; see the notes after them.", "structure": {"cell": {"a": 4.092, "c": 5.036}, "sites": [["Mn", "2d", "1/3", "2/3", 0.1721], ["Ni", "1a", 0, 0, 0], ["Ni", "2d", "1/3", "2/3", 0.6726], ["Ga", "1b", 0, 0, 0.5]], "relaxed_in": "r²SCAN", "starting_structure": "a calculated one from the Alexandria database"}, "values": {"magnetic_order": "ferromagnetic", "kind_of_order_is_decided_in_this_method": true, "net_moment_μB_per_formula_unit": 9.66, "magnetisation_T": 1.54, "site_moments_μB": {"Mn": 3.7, "Ni1": 0.83, "Ni2": 0.71, "Ga": -0.03}, "spin_polarisation_at_fermi_level_percent": -60, "list_of_orders": [{"order": "parallel spins", "energy_meV_per_magnetic_atom": 0}, {"order": "spins opposed in none of the Mn–Mn pairs at 2.93 Å and all at 4.06 Å", "energy_meV_per_magnetic_atom": 31}, {"order": "spins opposed in 1/6 of the Mn–Mn pairs at 2.93 Å and 1/3 at 4.06 Å", "energy_meV_per_magnetic_atom": 43}, {"order": "spins opposed in all of the Mn–Mn pairs at 2.93 Å and none at 4.06 Å", "energy_meV_per_magnetic_atom": 49}]}, "ground_state": {"method": "r²SCAN", "program": "dft", "energy_above_hull_meV_per_atom": 21}, "notes_on_the_results": {"notes": ["By their coarse meshes of k-points, the list's energies can be several meV off.", "The polarisation is averaged over about 0.1 eV, and is negative since it favours the minority spin.", "This is the lowest state found from ten collinear starts. The list's distances and energies, per Mn or Ni atom, are from rougher runs with fewer k-points, on the structure relaxed from parallel spins. With the two compared states relaxed and with the full k-points, the best other state lies 31 meV per Mn or Ni atom higher. The list leaves out further states, from +72 up."]}}